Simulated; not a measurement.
{"formula": "Sc2NiCu6", "space_group": "C2/m", "property": "relaxed structure and formation energy", "method": {"name": "r²SCAN", "program": "dft", "known_error": "On alloys and other crystals with few anions or none in our tests, it missed measured formation enthalpies by 0.05 eV per atom and volumes by 1.5% on average. Its competing phases and elements may have used any of our builds. Put on one zero, their energies agreed within 0.13 meV per atom in nine of ten, but about one magnetic run in fifty ended in another state."}, "notes": ["A learned potential took the relaxation's first steps, and DFT finished it. No distortion of lower symmetry was looked for, except any that an order of spins or orbitals brings, so the crystal may be unstable against one.", "The hull is built from a list of measured and predicted phases of these elements, in the same method. Most of those were relaxed by a learned potential and then loosely by DFT, which in a few left the potential's cell as it was.", "In our tests the cohesive energies of 22 transition metals missed by 0.4 eV per atom on average, and a compound carries its elements' errors in proportion.", "The states at the Fermi level are averaged over about 0.1 eV.", "A label such as Cu1 counts that element's sites, in the structure's order.", "The formation energy is relative to hcp Sc (ferromagnetic in r²SCAN, unlike the real metal; the moments lower that metal by about 40 meV per Sc atom), ferromagnetic fcc Ni and fcc Cu.", "Our list of phases has no other structure of this formula, so none was compared."], "structure": {"cell": {"a": 11.708, "b": 3.636, "c": 6.027, "beta": 110.13}, "sites": [["Sc", "4i", 0.4408, 0, 0.6856], ["Ni", "2a", 0, 0, 0], ["Cu", "4i", 0.1163, 0, 0.6803], ["Cu", "4i", 0.2286, 0, 0.3207], ["Cu", "4i", 0.3276, 0, 0.0033]], "relaxed_in": "r²SCAN", "before_relaxation": {"source": "a calculated one from the Alexandria database", "space_group": "C2/m", "cell": {"a": 11.87, "b": 3.639, "c": 6.158, "beta": 110.46}, "sites": [["Sc", "4i", 0.4407, 0, 0.6849], ["Ni", "2a", 0, 0, 0], ["Cu", "4i", 0.1149, 0, 0.6788], ["Cu", "4i", 0.2293, 0, 0.3207], ["Cu", "4i", 0.3284, 0, 0.0021]]}}, "values": {"formation_energy_eV_per_atom": -0.148, "energy_above_hull_meV_per_atom": 101, "cohesive_energy_eV_per_atom": 4.16, "band_gap_eV": 0.0, "states_at_fermi_level_per_eV_per_atom": 0.38, "unenhanced_sommerfeld_coefficient_mJ_per_K2_per_mol_of_atoms": 0.89, "density_g_per_cm3": 7.31, "volume_Å3_per_atom": 13.38, "magnetic_order": "none", "dimensions_of_bonding": 3, "is_polar": false, "nearest_neighbours_Å": {"Sc–Ni": 2.54, "Cu–Cu": 2.55}, "neighbours": {"Sc": "2 Ni at 2.54 Å, 9 Cu at 2.68 to 2.76 Å and 1 Sc at 3.01 Å [cuboctahedron]", "Ni": "4 Sc at 2.54 Å and 8 Cu (2 at 2.71 and 6 at 2.72 Å) [cuboctahedron]", "Cu1": "7 Cu at 2.55 to 2.90 Å, 1 Ni at 2.72 Å and 4 Sc (2 at 2.75 and 2 at 2.76 Å) [cuboctahedron]", "Cu2": "8 Cu at 2.56 to 2.90 Å, 3 Sc (2 at 2.68 and 1 at 2.69 Å) and 1 Ni at 2.71 Å [cuboctahedron]", "Cu3": "8 Cu at 2.55 to 2.58 Å, 2 Sc at 2.68 and 2.71 Å and 2 Ni at 2.72 Å [cuboctahedron]"}, "shortest_distances_of_other_pairs_Å": {"Ni–Ni": 3.64}, "lowest_mixture_of_other_formulas": [{"formula": "Sc2Cu7", "space_group": "C2/m", "share_of_atoms": 0.667, "formation_energy_eV_per_atom": -0.219, "structure_is_from": "our own calculations"}, {"formula": "Sc2Ni3Cu4", "space_group": "Fmmm", "share_of_atoms": 0.333, "formation_energy_eV_per_atom": -0.309, "structure_is_from": "Alexandria"}], "energy_above_that_mixture_meV_per_atom": 101}, "notes_on_the_results": {"notes": ["No lower state came from starting with parallel or opposed spins."]}, "run_times": {"relaxation_and_ground_state": ["The learned potential PET-OMat, first guess at the structure, which DFT may not use (9 atoms): 11 s on 4 vCPUs (AMD EPYC).", "r²SCAN single point, 7 runs (9 atoms): from 19 s (288 k-points, light settings) to 51 s (270 k-points, spin-polarised, light settings) on 4 vCPUs (Intel Xeon), summing to 3.7 min.", "r²SCAN single point, 5 runs: from 15 s to 51 s (both of those: 18 atoms, 144 k-points, spin-polarised, light settings) on 16 vCPUs, summing to 2.4 min.", "r²SCAN relaxation, 2 runs (9 atoms): 10 s (300 k-points, 8 steps) and 21 s (784 k-points, 4 steps) on 16 vCPUs.", "r²SCAN single point with band energies (9 atoms, 432 k-points, bands at 488 k-points): 18 s on 16 vCPUs (AMD EPYC).", "Together these used 67 vCPU-minutes."]}}